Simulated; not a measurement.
{"formula": "CoF3", "space_group": "P4/mbm", "property": "orbital make-up of the electronic states", "method": {"name": "r²SCAN+U (U = 2.3 eV on Co), with Löwdin's projections of the states", "program": "our DFT code", "known_error": "In our tests on eleven compounds of Cr to Ni, VASP's U, which acts on other orbitals than our DFT code's, gave the d states 1 to 9 points more of the valence edge, in one made the lowest empty state another band's, and moved the d states' centre up by up to 0.4 eV and the anion's p down by up to 0.6 in the five where those were compared, while another choice of orbitals often changes a share by 10 to 60% of itself."}, "notes": ["Our DFT code projects the states on free atoms' orbitals, made orthogonal by Löwdin's method, and our own script averages over energy, so counts and shares are approximate.", "A shell's centre is the mean energy of the middle 80% of its filled states, over all its element's atoms, and its marks are the means around their 10% and 90% points. Its count includes its share of the bonds, so a formally empty shell has one too.", "What a shell has below the lowest energy that is counted, as in the 2s bands of N, O and F, is left out, so its count can be short.", "Energies are from the valence-band top, and states are counted down to −12 eV. A shell may have gaps between its marks, so its centre is a mean and needn't be a level. Weight in a distant band can pull a mark far out, and the centre too.", "The U lowers the filled states of the shell that it acts on and raises the empty ones, so these figures depend on its size.", "The shares of the highest filled and the lowest empty state are means over any states that are degenerate with them. Those within 0.3 eV can differ, since a flatter band nearby can outweigh that state.", "The rest of the states lies in shells that aren't named, such as most elements' outer s, or in no orbital, as between the atoms. Most metals' empty p shells aren't projected on, so their neighbours' counts and shares take in part of that weight.", "The remaining notes are on the crystal's structure and ground state.", "In our tests on five chlorides and bromides, the gap in r²SCAN with a U was up to 1.5 eV too narrow. We have tested no fluoride, whose gap may be several eV too narrow.", "r²SCAN+U can choose the wrong magnetic order, or give one to a crystal that really has none."], "caution": "The crystal's structure or ground state is in some doubt; see the notes after the results.", "values": {"filled_shells": {"Co 3d": {"electrons_per_atom": 6.6, "centre_eV": -4.29, "lower_mark_eV": -6.6, "upper_mark_eV": -0.6}, "F 2p": {"electrons_per_atom": 5.7, "centre_eV": -2.16, "lower_mark_eV": -5.1, "upper_mark_eV": -0.7}}, "shares_within_0.3_eV_of_the_valence_band_top_percent": {"F 2p": 52, "Co 3d": 47, "the rest": 1}, "shares_within_0.3_eV_of_the_conduction_band_bottom_percent": {"Co 3d": 88, "F 2p": 12}, "shares_of_the_highest_filled_state_percent": {"F 2p": 55, "Co 3d": 44}, "shares_of_the_lowest_empty_state_percent": {"Co 3d": 90, "F 2p": 10, "the rest": 1}}, "structure": {"cell": {"a": 5.371, "c": 3.83}, "sites": [["Co", "2c", 0, 0.5, 0.5], ["F", "2d", 0, 0.5, 0], ["F", "4h", 0.2424, 0.7424, 0.5]], "relaxed_in": "r²SCAN+U (U = 2.3 eV on Co)", "starting_structure": "a calculated one from the Materials Project"}, "ground_state": {"method": "r²SCAN+U", "program": "our DFT code", "energy_above_hull_meV_per_atom": 18, "magnetic_order": "antiferromagnetic"}, "notes_on_the_results": {"notes": ["The remaining notes are on the crystal's structure and ground state.", "The crystal lies 18 meV per atom above another structure of this formula, in space group C2/c.", "The electrons with a U may settle in several states, and this is the lowest that a search found in this cell."]}, "run_times": {"this_property": ["Our DFT code, r²SCAN+U single point with density of states (16 atoms, 100 k-points, 968-point k-mesh for the density of states, spin-polarised): 17 s on 16 vCPUs (AMD EPYC)."]}}